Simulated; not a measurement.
{"formula": "Sn3N4", "space_group": "Fd-3m", "property": "the elastic constants, and the bulk, shear and Young's moduli", "method": {"name": "small strains, starting from the crystal as relaxed in BEEF-vdW", "program": "VASP 6.6.1", "run_in": "BEEF-vdW", "as_run": ["VASP strained the relaxed crystal, in BEEF-vdW."], "in_general": "The cell is strained slightly along each independent direction, its atoms are relaxed, and the elastic constants are read from the stresses, in the ground state's own method and magnetic order. The moduli are Hill's means for a dense polycrystal at 0 K. They say how a perfect crystal gives at first, and nothing of when it yields or breaks. Our DFT code, VASP or ABINIT gives the forces and stresses, and our own scripts fit the constants to them. Outside our DFT code they also relax the atoms, and they correct VASP's stress for its cutoff."}, "notes": ["VASP strained the relaxed crystal, in BEEF-vdW."], "structure": {"origin_choice": 2, "cell": {"a": 9.161}, "sites": [["Sn", "8a", 0.125, 0.125, 0.125], ["Sn", "16d", 0.5, 0.5, 0.5], ["N", "32e", 0.2592, 0.2592, 0.2592]], "relaxed_in": "BEEF-vdW", "starting_structure": "a calculated one from the Materials Project"}, "values": {"bulk_modulus_in_GPa": 152, "shear_modulus_in_GPa": 93, "Young's_modulus_in_GPa": 231}, "notes_on_the_results": {"notes": ["Elastic constants in GPa (atoms relaxed under strains of about 1%): C₁₁ = 234, C₁₂ = 111, C₄₄ = 123.", "A polycrystal, by Hill's mean: bulk modulus 152 GPa, shear modulus 92.8 GPa, Young's modulus 231 GPa, Poisson's ratio 0.25."]}, "run_times": {"this_calculation": ["The learned potential PET-OMat, finite-difference Hessian to precondition DFT's relaxation, 2 runs (14 atoms): 8 s each on 4 vCPUs (Intel Xeon).", "VASP, BEEF-vdW relaxation in a fixed cell for the elastic constants, 2 runs (14 atoms, 9×9×9 k-mesh, 2 steps): 15 to 18 min each on 16 vCPUs (AMD EPYC).", "Together these used 8.7 vCPU-hours."]}}